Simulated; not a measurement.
{"formula": "Fr2PdP", "space_group": "Amm2", "property": "relaxed structure and formation energy", "method": {"name": "r²SCAN+rVV10", "program": "dft", "known_error": "On compounds with a large volume per atom in our tests, it missed measured formation enthalpies by 0.06 eV per atom and volumes by 1.7% on average."}, "notes": ["The values with spin–orbit coupling rest on a further run, with no atom moved and the spins started along c. All the others leave it out.", "The hull is built from a list of measured and predicted phases of these elements, in the same method. Most of those were relaxed by a learned potential and then loosely by DFT, which in a few left the potential's cell as it was.", "The states at the Fermi level are averaged over about 0.1 eV.", "A label such as Fr1 counts that element's sites, in the structure's order.", "Our list of phases has no other structure of this formula, so none was compared.", "Nearly all the compounds of Fr from which the hull is built are copies of like elements' compounds, so a missing competing phase is likelier than usual.", "Francium has no stable isotope, so this crystal is radioactive."], "caution": "Some of these results are doubtful; see the notes after them.", "values": {"formation_energy_eV_per_atom": -0.395, "energy_above_hull_meV_per_atom": 13, "band_gap_eV": 0.0, "states_at_fermi_level_per_eV_per_atom": 0.38, "unenhanced_sommerfeld_coefficient_mJ_per_K2_per_mol_of_atoms": 0.88, "density_g_per_cm3": 6.8, "volume_Å3_per_atom": 35.61, "magnetic_order": "antiferromagnetic", "kind_of_order_is_decided_in_this_method": true, "net_moment_μB_per_formula_unit": 0.0, "formation_energy_with_spin_orbit_eV_per_atom": -0.401, "band_gap_with_spin_orbit_eV": 0.0, "states_at_fermi_level_with_spin_orbit_per_eV_per_atom": 0.38, "dimensions_of_bonding": 3, "is_polar": true, "nearest_neighbours_Å": {"Pd–P": 2.27, "Fr–Pd": 3.51, "Fr–P": 3.64}, "neighbours": {"Fr1": "5 P at 3.69 to 4.26 Å, 2 Pd at 3.74 Å and 7 Fr at 3.77 to 4.16 Å", "Fr2": "4 Pd (2 at 3.51 and 2 at 4.08 Å), 4 P (1 at 3.64, 1 at 3.69 and 2 at 4.21 Å) and 7 Fr at 3.89 to 4.16 Å [1 more P at 4.76 Å]", "Pd": "2 P at 2.27 and 2.30 Å (157° apart), 1 Pd at 2.88 Å and 6 Fr (2 at 3.51, 2 at 3.74 and 2 at 4.08 Å) [1 more Pd at 4.00 Å]", "P1": "2 Pd at 2.27 Å (123° apart) and 10 Fr at 3.69 to 4.26 Å [PPd₂Fr₁₀ anticuboctahedron]", "P2": "2 Pd at 2.30 Å (77° apart) and 8 Fr (2 at 3.64, 2 at 3.69 and 4 at 3.99 Å)"}, "lowest_mixture_of_other_formulas": [{"formula": "Fr2PdP2", "space_group": "Cmcm", "share_of_atoms": 0.5, "formation_energy_eV_per_atom": -0.612, "structure_is_by_analogy": true}, {"formula": "Fr", "share_of_atoms": 0.3}, {"formula": "Pd3P", "space_group": "Pnma", "share_of_atoms": 0.2, "formation_energy_eV_per_atom": -0.513, "structure_is_from": "the Materials Project"}], "energy_above_that_mixture_meV_per_atom": 13}, "structure": {"cell": {"a": 6.876, "b": 11.159, "c": 7.426}, "sites": [["Fr", "4d", 0, 0.1691, 0], ["Fr", "4e", 0.5, 0.1743, 0.3165], ["Pd", "4c", 0.2909, 0, 0.6596], ["P", "2a", 0, 0, 0.5142], ["P", "2b", 0.5, 0, 0.9019]], "relaxed_in": "r²SCAN+rVV10", "before_relaxation": {"source": "a guess, made by putting other elements into another crystal's structure, with its cell estimated from like compounds, by learned potentials and a fit to DFT's volumes", "space_group": "Amm2", "cell": {"a": 7.032, "b": 11.129, "c": 7.489}, "sites": [["Fr", "4d", 0, 0.1678, 0], ["Fr", "4e", 0.5, 0.174, 0.3105], ["Pd", "4c", 0.2912, 0, 0.6518], ["P", "2a", 0, 0, 0.5117], ["P", "2b", 0.5, 0, 0.8933]]}}, "notes_on_the_results": {"notes": ["DFT reaches this structure both by itself and after a learned potential has taken the relaxation's first steps. No distortion of lower symmetry was looked for, except any that an order of spins or orbitals brings, so the crystal may be unstable against one.", "The formation energy is relative to bcc Fr (a calculated form, as the solid has never been made), fcc Pd (ferromagnetic in r²SCAN+rVV10, unlike the real metal; the moments lower that metal by about 10 meV per Pd atom) and black P (measured enthalpies usually start from red P or else from white P, which lies higher).", "The relaxed crystal is itself among the listed phases, one built by analogy with a form of Cs₂PdP.", "DFT often gives a metal weak moments that the real one lacks, so this one's may not be real."]}, "run_times": {"relaxation_and_ground_state": ["The learned potential PET-MAD, first guess at the structure, which DFT may not use (8 atoms): 12 s on 4 vCPUs (Intel Xeon).", "r²SCAN+rVV10 single point, 7 runs (8 atoms): from 24 s (128 k-points, light settings) to 1.8 min (36 k-points, spin-polarised) on 4 vCPUs, summing to 5.5 min.", "r²SCAN+rVV10 single point, 26 runs (spin-polarised, light settings): from 30 s (8 atoms, 144 k-points) to 2.2 min (32 atoms, 48 k-points) on 16 vCPUs, summing to 28 min.", "r²SCAN+rVV10 relaxation, 10 runs: from 43 s (8 atoms, 300 k-points, 3 steps) to 11 min (8 atoms, 160 k-points, spin-polarised, 12 steps) on 16 vCPUs, summing to 47 min.", "r²SCAN+rVV10 single point with band energies (16 atoms, 192 k-points, bands at 149 k-points, spin-polarised): 7.2 min on 16 vCPUs (Intel Xeon).", "r²SCAN+rVV10 single point with density of states (16 atoms, 36 k-points, 288-point k-mesh for the density of states, spin-polarised): 1.8 min on 16 vCPUs (Intel Xeon).", "r²SCAN+rVV10+SOC single point with density of states (16 atoms, 36 k-points, 288-point k-mesh for the density of states): 23 min on 16 vCPUs (Intel Xeon).", "Together these used 29 vCPU-hours."]}}